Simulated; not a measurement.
{"title": "F* + H* → HF(g), at the two atoms of one dimer (Ge–F and Ge–H) on Ge(001)-2×1", "sort": "recombinative desorption", "process": "epitaxy on Ge from the vapour, or its doping, pretreatment or contamination", "equation": "F* + H* → HF(g)", "surface": "Ge(001)-2×1: rows of dimers, eight to a cell. It is clean but for the reacting site. The site is the two atoms of one dimer (Ge and Ge), of which the first bears F and the second H. In the equation, * marks a group on the surface.", "series": [{"series": "recombinative desorption, as the reaction changes (crystal: Ge; face: (001)-2×1; cover of the other sites: none; site: the two atoms of one dimer)", "what_changes": "the reaction", "here": "F* + H* → HF(g), at the two atoms of one dimer (Ge–F and Ge–H)"}, {"series": "recombinative desorption, as the crystal changes (reaction: F* + H* → HF(g); face: (001)-2×1; cover of the other sites: none; site: the two atoms of one dimer)", "what_changes": "the crystal", "here": "Ge, at the two atoms of one dimer (Ge–F and Ge–H)"}, {"series": "recombinative desorption, as the face changes (reaction: F* + H* → HF(g); crystal: Ge; cover of the other sites: none)", "what_changes": "the face", "here": "(001)-2×1, at the two atoms of one dimer (Ge–F and Ge–H)"}, {"series": "recombinative desorption, as the cover of the other sites changes (reaction: F* + H* → HF(g); crystal: Ge; face: (001)-2×1; at the two atoms of one dimer (Ge–F and Ge–H))", "what_changes": "the cover of the other sites", "here": "none"}, {"series": "recombinative desorption, as the site changes (reaction: F* + H* → HF(g); crystal: Ge; face: (001)-2×1; cover of the other sites: none)", "what_changes": "the site", "here": "at the two atoms of one dimer (Ge–F and Ge–H)"}, {"series": "recombinative desorption, as the site's atoms change (reaction: F* + H* → HF(g); crystal: Ge; face: (001)-2×1; cover of the other sites: none; site: the two atoms of one dimer)", "what_changes": "the site's atoms", "here": "at the two atoms of one dimer (Ge–F and Ge–H)"}], "method": {"slab": "The slab has 7 atomic layers, and was built at the bulk's r²SCAN+rVV10 lattice constants. Its lowest two layers are held, as is the underside's ending of H. The top's reconstruction and cover were chosen, and weren't tested against others. For this record DFT relaxed all but the 64 held atoms of the slab's 146 (Ge₁₁₂H₃₃F), in a periodic cell of 16.00 by 16.00 Å at 90° (2.56 nm²) that is 25 Å high.", "dft": "Plane-wave PAW DFT in our DFT code, with a cutoff of 570 eV (around which the plane waves fade out), the single k-point (0.25, 0.25), Gaussian smearing of 0.02 eV and a dipole correction. Each gas is one molecule in a box, at the same cutoff. Structures were converged on r²SCAN+rVV10's own forces, to 0.03 eV/Å unless a doubt says otherwise, by our optimiser, in which a learned potential only chooses the next point. Each energy is then a single point with a search for lower electronic states, magnetic ones included. The values in HSE06-D3(BJ), rev-vdW-DF2 and RPBE are such single points on r²SCAN+rVV10's structures, and not those methods' own minima or saddles. RPBE has no dispersion term, so can put a state that dispersion binds, as it does a large adsorbed molecule, far too high.", "search": "Paths were searched with the potential PET-MAD (PET-MAD-S 1.6, learned from r²SCAN without spin), with D3(BJ) added. From 3 choices of reacting atoms it relaxed 189 poses with the bonds half made, tried to climb from 3 of them to saddles, and drove the bonds from 20 other starts, and found 23 paths, repeats included. A first search's saddle tilted like both neighbouring dimers, and lay higher, so this path is from a second, with the bare dimers tilted the other way. One of the lowest paths was then tried in DFT. Each saddle has a negative curvature in DFT, and was followed down on both sides. A lower path, or another reaction altogether, may exist.", "zero_point_terms": "They are harmonic, from the vibrations of 8 atoms at and around the reacting bonds, with all the others held. Each is for r²SCAN+rVV10's own states, and needn't suit a method whose value is between others."}, "known_errors": ["This sort of step missed our check against measurements. Against 6 measured barriers to the desorption of H₂ from Si, Ge and diamond, and of HCl and HBr from Ge, with zero-point terms added and the lowest of our mechanisms for each, r²SCAN+rVV10 was off by 0.33 eV on average (15% of their mean size), and too high in 4. On the same structures the error was 0.34 eV (15%) in HSE06-D3(BJ), 0.43 eV (19%) in rev-vdW-DF2, 0.49 eV (21%) in RPBE. Of 8 differences over 0.3 eV between those cases, r²SCAN+rVV10 had the right sign in 8, and was off by 0.63 eV (39%) on average. Most of the references rest on desorption peaks with an assumed prefactor, and are uncertain by about 15%. The largest misses, on diamond, are each for one mechanism. ", "In 94 random steps of this kind, a second search with two to four times the tries found a path more than 0.1 eV lower, or one with no barrier, in 6, where barriers averaged 1.0 eV. Six slower ones hadn't ended, and neither search can find a mechanism that wasn't among its routes.", "On our structures, mostly of non-metals, VASP's single points repeated 133 of r²SCAN+rVV10's barriers to 0.008 eV on average (1% of their mean size), and 159 reaction energies to 0.012 eV (1%). A finer k-mesh moved such values by under 0.01 eV on average (under 1%), and by 0.17 eV at most.", "Energies are electronic ones, extrapolated to no smearing, with no zero-point, thermal or entropy terms and no spin–orbit coupling. They hold for this slab and coverage, and the slab's size wasn't varied for this case."], "reacting_bonds": {"site_and_mechanism": "the two groups join and leave", "bonds_to_form": ["F145–H146"], "bonds_to_break": ["Ge12–H146"], "pairs_that_the_search_drew_together": ["Ge11–H146"], "bonds_free_to_break_or_stay": ["Ge11–F145"]}, "outcome": "One saddle was found on the path.", "values": [{"quantity": "barrier", "definition": "The energy of the saddle less that of the surface before the step.", "eV": {"r²SCAN+rVV10": 1.69, "HSE06-D3(BJ)": 1.73, "rev-vdW-DF2": 1.47, "RPBE": 1.53}, "agreement": "The slab's 3 methods with dispersion span 0.26 eV, or 15% of r²SCAN+rVV10's value.", "zero_point_term_to_add_eV": {"r²SCAN+rVV10": -0.08}}, {"quantity": "reverse barrier", "definition": "The energy of the saddle less that of the path's end.", "eV": {"r²SCAN+rVV10": 0.34, "HSE06-D3(BJ)": 0.54, "rev-vdW-DF2": 0.42, "RPBE": 0.52}, "agreement": "The slab's 3 methods with dispersion span 0.20 eV, or 59% of r²SCAN+rVV10's value.", "zero_point_term_to_add_eV": {"r²SCAN+rVV10": -0.12}}, {"quantity": "reaction energy", "definition": "The energy of the products apart less that of the surface before the step. It's negative where the step releases energy. The surface after is the lowest of 3 relaxed forms.", "eV": {"r²SCAN+rVV10": 1.63, "HSE06-D3(BJ)": 1.43, "rev-vdW-DF2": 1.24, "RPBE": 1.02}, "agreement": "The slab's 3 methods with dispersion agree on the sign, and span 0.39 eV, or 24% of r²SCAN+rVV10's value. RPBE, without dispersion, has the same sign as r²SCAN+rVV10.", "zero_point_term_to_add_eV": {"r²SCAN+rVV10": -0.01}}, {"quantity": "reaction energy before anything leaves", "definition": "The energy of the path's end less that of the surface before the step.", "eV": {"r²SCAN+rVV10": 1.34, "HSE06-D3(BJ)": 1.2, "rev-vdW-DF2": 1.05, "RPBE": 1.01}, "agreement": "The slab's 3 methods with dispersion agree on the sign, and span 0.29 eV, or 22% of r²SCAN+rVV10's value. RPBE, without dispersion, has the same sign as r²SCAN+rVV10.", "zero_point_term_to_add_eV": {"r²SCAN+rVV10": 0.04}}, {"quantity": "desorption energy of what leaves", "definition": "The energy of the products apart less that of the path's end. It includes the surface's relaxation afterwards, and no barrier to it was searched for.", "eV": {"r²SCAN+rVV10": 0.29, "HSE06-D3(BJ)": 0.23, "rev-vdW-DF2": 0.19, "RPBE": 0.01}, "agreement": "The slab's 3 methods with dispersion agree on the sign, and span 0.10 eV, or 34% of r²SCAN+rVV10's value.", "zero_point_term_to_add_eV": {"r²SCAN+rVV10": -0.05}}], "rate_constants": {"about": "log₁₀ of rates in s⁻¹ over one saddle at one site, by harmonic transition-state theory. Each takes its method's energies, and r²SCAN+rVV10's quantum vibrations of the atoms that the zero-point terms cover, with those under 50 cm⁻¹ raised to that. The spread is that of the methods with dispersion. It isn't the whole error, since tunnelling, other paths, anharmonic motion and the other atoms' entropy are left out. None is given where a barrier is too low for the theory, or from a molecule that the method binds by under 3kT. They haven't been checked against measurements, and aren't rates of growth or etching.", "tables": [{"of": "From the surface before the step over the saddle.", "rates": [{"celsius": 300, "log10_per_second": {"r²SCAN+rVV10": -1.2, "HSE06-D3(BJ)": -1.6, "rev-vdW-DF2": 0.7, "RPBE": 0.1}, "spread_in_decades": 2.3}, {"celsius": 400, "log10_per_second": {"r²SCAN+rVV10": 0.9, "HSE06-D3(BJ)": 0.6, "rev-vdW-DF2": 2.6, "RPBE": 2.1}, "spread_in_decades": 2.0}, {"celsius": 500, "log10_per_second": {"r²SCAN+rVV10": 2.5, "HSE06-D3(BJ)": 2.2, "rev-vdW-DF2": 4.0, "RPBE": 3.5}, "spread_in_decades": 1.8}]}, {"of": "Backwards from the path's end over the saddle. The molecule can desorb instead, so this doesn't rank gases by how readily they react.", "rates": [{"celsius": 300, "log10_per_second": {"r²SCAN+rVV10": 9.6, "HSE06-D3(BJ)": 7.9, "rev-vdW-DF2": null, "RPBE": null}}, {"celsius": 400, "log10_per_second": {"r²SCAN+rVV10": 9.9, "HSE06-D3(BJ)": 8.4, "rev-vdW-DF2": null, "RPBE": null}}, {"celsius": 500, "log10_per_second": {"r²SCAN+rVV10": 10.1, "HSE06-D3(BJ)": null, "rev-vdW-DF2": null, "RPBE": null}}]}]}, "states": {"about": "All of these are r²SCAN+rVV10's, unless a key names another method. An atom's number is its place in the cell, and a bonded neighbour is any atom within about 1.3 times the sum of the covalent radii, which at a saddle can be a mere contact. Energies count from the surface before the step, with any arriving gas far away. An imaginary wavenumber is from DFT's curvature along a direction that the optimiser's model gave, so its size is a lower limit. Stiff vibrations are the harmonic ones above 1300 cm⁻¹, of the atoms around the reacting bonds alone. Bader's charges are left out where their basins were doubtful, and on a slab with covalent bonds between like atoms, where their signs can mislead. Löwdin's are on another scale, and are too positive by the electrons that their orbitals miss, as their mean shows. A slab's gap and edges are those of the whole thin slab at its k-points, surface states and underside included, so they aren't the material's own. Those points omit Γ, so they can overstate even the slab's gap, and serve only to compare states. Where a molecule has no bound empty level, its LUMO is a state of its box. The dipole is the whole cell's, and is positive where its positive end is on top.", "in_order": [{"state": "the surface before the step", "is": "a minimum", "energy_eV": 0.0, "lengths_Å": {"F145–H146": 3.61, "Ge12–H146": 1.54, "Ge11–H146": 3.43, "Ge11–F145": 1.76}, "stiff_vibrations_per_cm": [2066], "bonded_neighbours_Å": {"Ge11": "F145 1.76, Ge23 2.46, Ge27 2.47, Ge12 2.51", "Ge12": "H146 1.54, Ge24 2.45, Ge28 2.45, Ge11 2.51", "F145": "Ge11 1.76", "H146": "Ge12 1.54"}, "loewdin_charges_e": {"Ge11": 0.58, "Ge12": 0.09, "F145": -0.48, "H146": -0.01, "mean of all atoms": 0.03}, "gap_eV": {"r²SCAN+rVV10": 0.76, "HSE06-D3(BJ)": 1.11}, "band_edges_from_the_vacuum_eV": {"r²SCAN+rVV10": {"highest_filled": -5.26, "lowest_empty": -4.51}, "HSE06-D3(BJ)": {"highest_filled": -5.37, "lowest_empty": -4.26}}, "dipole_e_Å": -0.27}, {"state": "the path's start", "is": "a minimum", "energy_eV": 0.0, "lengths_Å": {"F145–H146": 3.59, "Ge12–H146": 1.54, "Ge11–H146": 3.42, "Ge11–F145": 1.76}}, {"state": "the saddle", "is": "a saddle", "energy_eV": 1.69, "lengths_Å": {"F145–H146": 1.23, "Ge12–H146": 1.8, "Ge11–H146": 2.28, "Ge11–F145": 2.02}, "angles_deg": {"Ge12–H146–F145": 137, "Ge11–F145–H146": 85}, "imaginary_wavenumber_per_cm": 1084, "bonded_neighbours_Å": {"Ge11": "F145 2.02, Ge23 2.45, Ge27 2.45, Ge12 2.50", "Ge12": "H146 1.80, Ge28 2.46, Ge24 2.46, Ge11 2.50", "F145": "H146 1.23, Ge11 2.02", "H146": "F145 1.23, Ge12 1.80"}, "loewdin_charges_e": {"Ge11": 0.39, "Ge12": -0.12, "F145": -0.42, "H146": 0.27, "mean of all atoms": 0.03}, "gap_eV": {"r²SCAN+rVV10": 0.76, "HSE06-D3(BJ)": 1.12}, "dipole_e_Å": -0.19}, {"state": "the path's end", "is": "a minimum", "energy_eV": 1.34, "lengths_Å": {"F145–H146": 0.94, "Ge12–H146": 2.53, "Ge11–H146": 2.63, "Ge11–F145": 2.54}, "stiff_vibrations_per_cm": [3619], "bonded_neighbours_Å": {"Ge11": "Ge23 2.45, Ge27 2.45, Ge12 2.54", "Ge12": "Ge28 2.51, Ge24 2.51, Ge11 2.54", "F145": "H146 0.94", "H146": "F145 0.94"}, "loewdin_charges_e": {"Ge11": 0.27, "Ge12": -0.18, "F145": -0.41, "H146": 0.48, "mean of all atoms": 0.03}, "gap_eV": {"r²SCAN+rVV10": 0.75, "HSE06-D3(BJ)": 1.1}, "dipole_e_Å": -0.09}, {"state": "the surface after the step", "is": "a minimum", "bonded_neighbours_Å": {"Ge11": "Ge27 2.44, Ge23 2.44, Ge12 2.53", "Ge12": "Ge24 2.53, Ge28 2.53, Ge11 2.53"}, "loewdin_charges_e": {"Ge11": 0.2, "Ge12": -0.09, "mean of all atoms": 0.03}, "gap_eV": {"r²SCAN+rVV10": 0.72, "HSE06-D3(BJ)": 1.07}, "band_edges_from_the_vacuum_eV": {"r²SCAN+rVV10": {"highest_filled": -5.14, "lowest_empty": -4.41}, "HSE06-D3(BJ)": {"highest_filled": -5.23, "lowest_empty": -4.15}}, "dipole_e_Å": -0.1}, {"state": "the leaving gas", "is": "a molecule of HF", "lengths_Å": {"F145–H146": 0.92}, "stiff_vibrations_per_cm": [4095], "bonded_neighbours_Å": {"F145": "H146 0.92", "H146": "F145 0.92"}, "loewdin_charges_e": {"F145": -0.46, "H146": 0.53, "mean of all atoms": 0.04}, "homo_lumo_gap_eV": {"r²SCAN+rVV10": 9.73, "HSE06-D3(BJ)": 10.74}}]}, "structures": {"about": "Positions in Å of the reacting groups and the atoms that hold them, with the vacuum along +z. The slab is periodic in its plane, so two bonded atoms may be printed a cell apart. The minima and saddles are r²SCAN+rVV10's.", "the path's start": "Ge11 8.69 8.00 15.22; Ge12 11.20 8.00 15.32; Ge23 8.10 5.87 14.12; Ge24 11.91 6.02 14.07; Ge27 8.10 10.12 14.12; Ge28 11.91 9.98 14.07; F145 8.16 8.00 16.91; H146 11.74 8.00 16.76", "the saddle": "Ge11 8.85 8.00 14.99; Ge12 11.31 8.00 15.46; Ge23 8.08 5.83 14.13; Ge24 11.92 6.05 14.09; Ge27 8.08 10.16 14.13; Ge28 11.92 9.95 14.09; F145 8.94 8.00 17.00; H146 10.16 8.00 16.85", "the path's end": "Ge11 8.94 8.00 14.92; Ge12 11.37 8.00 15.67; Ge23 8.09 5.85 14.12; Ge24 11.91 6.11 14.11; Ge27 8.09 10.14 14.12; Ge28 11.91 9.89 14.11; F145 8.65 7.99 17.44; H146 9.59 7.99 17.47"}, "run_times": ["relaxations with the learned potential PET-MAD and D3(BJ) (146 atoms): 47 s on 8 vCPUs (AMD EPYC).", "r²SCAN+rVV10 relaxation in our DFT code, with the learned potential PET-MAD choosing the steps, 9 runs (144 to 146 atoms): 132 to 452 s each on 16 vCPUs (AMD EPYC, Intel Xeon).", "r²SCAN+rVV10 single point in our DFT code, with a search for lower electronic states, 17 runs (144 to 146 atoms): 268 to 1,536 s each on 16 vCPUs (AMD EPYC, Intel Xeon, Intel Xeon 6975P-C).", "search for the step's paths with the learned potential PET-MAD and D3(BJ), 2 runs (146 atoms): 1,001 to 1,767 s each on 16 vCPUs (AMD EPYC, Intel Xeon).", "r²SCAN+rVV10 search for saddles and their ends in our DFT code, with the learned potential PET-MAD choosing the steps, 2 runs (146 atoms): 2,276 to 2,603 s each on 16 vCPUs (AMD EPYC).", "r²SCAN+rVV10 relaxation of a molecule in our DFT code, with the learned potential PET-MAD choosing the steps, 2 runs (2 atoms): 18 s each on 8 vCPUs (AMD EPYC).", "r²SCAN+rVV10 single point of a molecule in our DFT code, with a search for lower electronic states, 2 runs (2 atoms): 17 to 24 s each on 8 vCPUs (AMD EPYC, AMD EPYC 9755).", "rev-vdW-DF2 single point of a molecule in our DFT code, with a search for lower electronic states, 2 runs (2 atoms): 17 to 21 s each on 8 vCPUs (AMD EPYC, AMD EPYC 9755).", "RPBE single point of a molecule in our DFT code, with a search for lower electronic states, 2 runs (2 atoms): 6 to 7 s each on 8 vCPUs (AMD EPYC, AMD EPYC 9755).", "HSE06-D3(BJ) single point of a molecule in our DFT code, with a search for lower electronic states, 2 runs (2 atoms): 10 to 15 s each on 8 vCPUs (AMD EPYC, AMD EPYC 9755).", "rev-vdW-DF2 single point in our DFT code, with a search for lower electronic states, 2 runs (146 atoms): 197 to 760 s each on 16 vCPUs (AMD EPYC, Intel Xeon).", "RPBE single point in our DFT code, with a search for lower electronic states, 2 runs (146 atoms): 339 to 403 s each on 16 vCPUs (Intel Xeon).", "HSE06-D3(BJ) single point in our DFT code, with a search for lower electronic states, 2 runs (146 atoms): 43 s each on one H100.", "rev-vdW-DF2 single points on 3 structures in our DFT code, with a search for lower electronic states, 2 runs (146 atoms): 842 to 1,292 s each on 16 vCPUs (Intel Xeon).", "RPBE single points on 3 structures in our DFT code, with a search for lower electronic states, 2 runs (146 atoms): 855 to 902 s each on 16 vCPUs (Intel Xeon).", "HSE06-D3(BJ) single points on 3 structures in our DFT code, with a search for lower electronic states, 2 runs (146 atoms): 130 to 162 s each on one H100.", "r²SCAN+rVV10 force constants by finite differences in our DFT code, 7 runs (144 to 146 atoms): 1,181 to 5,643 s each on 16 vCPUs (AMD EPYC, AMD EPYC 9755, Intel Xeon).", "r²SCAN+rVV10 force constants by finite differences in our DFT code, 2 runs (2 atoms): 43 to 47 s each on 8 vCPUs (AMD EPYC, AMD EPYC 9755)."]}